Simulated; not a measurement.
{"formula": "Cd2B2O5", "space_group": "P-1", "property": "point defect", "of": {"defect": "O vacancy", "site": ["O", "2i", 0.2713, 0.705, 0.0645]}, "method": {"name": "DD-RSH-CAM supercell at one k-point, with the atoms held where r²SCAN left them after a search in PBEsol, and corrected for its size", "program": "VASP 6.6.1, with our DFT code for the band gap and the permittivities, and pydefect 0.10.1 for the correction", "known_error": "Seven anion vacancies' levels were 0.2 eV from measured ones on average."}, "notes": ["Charges from +2 to 0 were calculated, in a supercell of 90 atoms whose images lie 9.5 Å apart. There, at one mean-value k-point, away from Γ, VASP relaxed eight defect structures with PBEsol, and then, with r²SCAN, the best at each charge that the defect held. A relaxation stops, often at its first step in the second functional, once it is predicted to gain under 4 meV more in the first or 8 meV in the second, and that gain is counted. One that runs out of steps may have up to 50 meV left. The size correction (after Kumagai and Oba) uses a static permittivity of 7.3 to 11.0 by axis. Of three sites it is on the one that is lowest at a charge of +2, by 0.08 and 0.09 eV in PBEsol. Its other charges were started only there, and on another site its levels may differ. Of the five sites that O has, only three were calculated.", "In our tests on nine oxides of Zn, Cd or main-group metals, DD-RSH-CAM's gap was always wider than the measured one, by 0.7 eV on average. So this gap may be too wide, and levels may lie nearer one edge or both than is given.", "The remaining notes are on the crystal's structure and ground state.", "The gap in r²SCAN is typically 20 to 30% too narrow, by our tests."], "caution": "Some of these results are doubtful; see the notes after them.", "structure": {"cell": {"a": 3.45, "b": 6.372, "c": 9.965, "alpha": 105.72, "beta": 90.78, "gamma": 91.82}, "sites": [["Cd", "2i", 0.2257, 0.3473, 0.0924], ["Cd", "2i", 0.2495, 0.7764, 0.6255], ["B", "2i", 0.3227, 0.8745, 0.1813], ["B", "2i", 0.3284, 0.3274, 0.656], ["O", "2i", 0.2007, 0.0802, 0.1981], ["O", "2i", 0.2569, 0.2922, 0.5177], ["O", "2i", 0.2713, 0.705, 0.0645], ["O", "2i", 0.2737, 0.524, 0.7495], ["O", "2i", 0.4767, 0.1527, 0.6999]], "relaxed_in": "r²SCAN", "starting_structure": "a measured one from the Crystallography Open Database"}, "values": {"host_band_gap_eV": 6.27, "stable_charges": [2, 0], "further_charges_may_be_stable": true, "transition_levels": [{"charges": "+2/0", "above_valence_band_eV": 4.1, "below_conduction_band_eV": 2.16}]}, "ground_state": {"method": "r²SCAN", "program": "our DFT code", "energy_above_hull_meV_per_atom": 0, "magnetic_order": "none"}, "notes_on_the_results": {"notes": ["VASP then ran DD-RSH-CAM on three of the defect's structures and on the perfect cell, with the atoms held. Those are the states that were stable in r²SCAN or might become so, and the hybrid hasn't tested any other charge. The valence-band top is the perfect cell's highest level, moved by r²SCAN's step from its k-point to the true top, and the gap of 6.3 eV is DD-RSH-CAM's by our DFT code. DD-RSH-CAM's share of exact exchange falls from 100% at short range to 31% at long range, which is the inverse of the crystal's electronic permittivity, and is half way between at 0.3 Å.", "As the Fermi level rises through the gap, the defect's charge goes from +2 to 0. (+2/0) lies 4.10 eV above the valence-band top and 2.16 eV below the conduction-band bottom. It takes more than one electron at once (negative U), and there the charge +1 lies 0.42 eV higher. No negative state was found to be stable in the gap.", "Counting from the valence-band top, the study from r²SCAN's energies, in HSE06's gap of 4.4 eV, has (+2/0) at 2.58 eV. That puts (+2/0) 1.77 eV below HSE06's conduction-band bottom.", "At a charge of +2, one O atom nearby moves 1.9 Å, into the empty site (so that the vacancy is then on that atom's site), and then has 1 B at 1.24 Å. At a charge of 0, its nearest B (at first 1.36 Å away) moves about 0.15 Å inwards.", "At a charge of +2, DD-RSH-CAM leaves a force of 1.0 eV/Å, net of any in the perfect cell, on an atom, so that state might gain up to some tenths of an eV by relaxing.", "No run was made at a negative charge, since the search stops where PBEsol shows no level of the defect's own for more electrons, so such a state isn't ruled out.", "At a charge of +2 the vacancy has moved from the site that is named to a neighbouring one, which may be of another kind. Only the nearest neighbours are listed, so longer bonds may be left out."]}, "run_times": {"this_property": ["Our DFT code, r²SCAN DFPT permittivity and Born charges with their ground state (18 atoms, 48 k-points, further k-points of its own for the field's response): 27 s on 16 vCPUs (AMD EPYC).", "Our DFT code, RPA@r²SCAN dielectric matrix at one q-point with its ground state (18 atoms, 4 k-points, 879 empty bands, 150 eV screening cutoff): 11 s on 16 vCPUs (AMD EPYC).", "Our DFT code, DD-RSH-CAM single point (18 atoms, 30 k-points): 2.3 min on 16 vCPUs (Intel Xeon).", "Our DFT code, DD-RSH-CAM's screened stand-in single point with band energies (18 atoms, 30 k-points, bands at 1 k-point): 57 s on 16 vCPUs (Intel Xeon).", "Our DFT code, r²SCAN single point (18 atoms, 48 k-points): 14 s on 4 vCPUs (Intel Xeon 6975P-C).", "Our DFT code, HSE06 single point with band energies (18 atoms, 30 k-points, bands at 1 k-point): 91 s on 16 vCPUs (Intel Xeon).", "Our DFT code, r²SCAN single point with band energies (18 atoms, 96 k-points, bands at 4 k-points): 32 s on 4 vCPUs (Intel Xeon 6975P-C).", "Our DFT code, r²SCAN DFPT Γ-point phonons, permittivity and Born charges with their ground state (18 atoms, 48 k-points, further k-points of its own for the field's response): 6 s on one H100 GPU.", "pydefect, finite-size charge corrections, 10 runs: 2 to 3 s each on 4 vCPUs (AMD EPYC), summing to 24 s.", "Its runs, timed or not, include those on the perfect crystal, and the semilocal search for the defect's structures."]}}